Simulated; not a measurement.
{"formula": "Sc4Pt", "space_group": "I4/m", "property": "Bader charges", "method": {"name": "r²SCAN, with Bader's analysis of the density", "program": "our DFT code", "known_error": "In our tests on over 100 crystals, our DFT code's and VASP's mean charges of an element differed by 0.01 e in the median, and by about 0.3 e at most, in perchlorates, where our DFT code's match a calculation with all the electrons."}, "notes": ["A Bader charge is not an oxidation state: in a salt it's usually smaller, and in an alloy it also counts how the atoms share the space.", "Our own script averages the atoms' charges, and gives any maximum of the density on a bond between two like atoms of a non-metal or metalloid to those atoms.", "Electrons between the atoms, as in an electride, count as an atom's unless the density has a maximum there.", "The values leave out spin–orbit coupling."], "caution": "The crystal's structure or ground state is in some doubt; see the notes after the results.", "structure": {"cell": {"a": 8.059, "c": 3.377}, "sites": [["Sc", "8h", 0.2332, 0.4208, 0], ["Pt", "2a", 0, 0, 0]], "relaxed_in": "r²SCAN", "starting_structure": "a calculated one from the Alexandria database"}, "values": {"mean_charges_e": {"Sc": 0.73, "Pt": -2.93}, "mean_basin_volumes_Å3": {"Sc": 18.6, "Pt": 35.1}}, "ground_state": {"method": "r²SCAN", "program": "our DFT code", "energy_above_hull_meV_per_atom": 77, "magnetic_order": "antiferromagnetic"}, "notes_on_the_results": {"notes": ["The remaining notes are on the crystal's structure and ground state.", "DFT often gives a metal weak moments that the real one lacks, so this one's may not be real."]}, "run_times": {"this_property": ["Our DFT code, r²SCAN single point with Bader charges, 2 runs (10 atoms, 648 k-points, spin-polarised): 55 to 59 s each on 16 vCPUs (AMD EPYC)."]}}